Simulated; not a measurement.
{"formula": "AgMgGaSe3", "space_group": "Cm", "property": "point defect", "of": {"defect": "Al on Mg's site"}, "method": {"name": "HSE06 supercell at one k-point, with the atoms held where r²SCAN+rVV10 left them after a search in PBEsol, and corrected for its size", "program": "VASP 6.6.1, with our DFT code for the band gap and the permittivities, and pydefect 0.10.1 for the correction", "known_error": "Twenty donors' levels were 0.13 eV from measured ones on average, but the eight deeper than 0.1 eV were 0.3 off and the worst 1.2."}, "notes": ["Charges from +1 to −3 were calculated, in a supercell of 48 atoms whose images lie 10.1 Å apart. There, at one mean-value k-point, away from Γ, VASP relaxed 22 defect structures with PBEsol, and then, with r²SCAN+rVV10, the best at each charge that the defect held. A relaxation stops, often at its first step in the second functional, once it is predicted to gain under 4 meV more in the first or 8 meV in the second, and that gain is counted. One that runs out of steps may have up to 50 meV left. The size correction (after Kumagai and Oba) uses a static permittivity of 8.3 to 9.9 by axis.", "Only the nearest neighbours are listed, so longer bonds may be left out.", "A shallow level's depth isn't the hybrid's own, since the model takes its mass and permittivity from the study in r²SCAN.", "The remaining notes are on the crystal's structure and ground state.", "r²SCAN+rVV10 puts Cu's and Ag's filled d levels too high, so such a compound's gap is typically 0.6 to 1.1 eV too narrow, and can close."], "caution": "Some of these results are doubtful; see the notes after them.", "values": {"host_band_gap_eV": 1.3, "stable_charges": [1, 0], "transition_levels": [{"charges": "+1/0", "above_valence_band_eV": 1.27, "below_conduction_band_eV": 0.03, "kind": "shallow donor"}]}, "structure": {"cell": {"a": 13.7, "b": 4.051, "c": 6.013, "beta": 115.65}, "sites": [["Ag", "2a", 0, 0, 0], ["Mg", "2a", 0.3271, 0, 0.3167], ["Ga", "2a", 0.6588, 0, 0.6695], ["Se", "2a", 0.1665, 0, 0.4377], ["Se", "2a", 0.4977, 0, 0.7179], ["Se", "2a", 0.8182, 0, 0.0538]], "relaxed_in": "r²SCAN+rVV10", "starting_structure": "a calculated one, made by putting other elements into a structure from the Materials Project or the Crystallography Open Database and relaxing it with the learned potential PET-OMat"}, "ground_state": {"method": "r²SCAN+rVV10", "program": "our DFT code", "energy_above_hull_meV_per_atom": 37, "magnetic_order": "none"}, "notes_on_the_results": {"notes": ["VASP then ran HSE06 on two of the defect's structures and on the perfect cell, with the atoms held. Those are the states that were stable in r²SCAN or might become so, and the hybrid hasn't tested any other charge. The valence-band top is the perfect cell's highest level, moved by r²SCAN's step from its k-point to the true top, and the gap of 1.3 eV is HSE06's by our DFT code.", "As the Fermi level rises through the gap, the defect's charge goes from +1 to 0. (+1/0) is shallow: no deeper state of its electron was found, and a hydrogen-like model with a calculated band mass of 0.16 free-electron masses binds it by roughly 0.028 eV. No negative state was found to be stable in the gap.", "Counting from the valence-band top, the study from r²SCAN+rVV10's energies, in the same gap, has (+1/0) shallow, about 0.028 eV from the conduction-band bottom by a hydrogen-like model.", "At a charge of +1, it has 4 Se at 2.40 to 2.46 Å, where Mg had 4 Se at 2.53 to 2.60 Å.", "At a charge of −3 at least one starting structure didn't settle, or rearranged the whole cell, and is left out."]}, "run_times": {"this_property": ["Our DFT code, r²SCAN single point, 2 runs (6 atoms): 11 s (64 k-points) and 38 s (243 k-points) on 4 vCPUs (Intel Xeon).", "Our DFT code, r²SCAN single point with band energies, 3 runs (6 atoms): from 9 s (135 k-points, bands at 4 k-points) to 66 s (144 k-points, bands at 283 k-points) on 4 vCPUs, summing to 85 s.", "Our DFT code, HSE06 single point with band energies (6 atoms, 135 k-points, bands at 2 k-points): 62 s on 16 vCPUs (AMD EPYC).", "Our DFT code, r²SCAN DFPT Γ-point phonons, permittivity and Born charges with their ground state (6 atoms, 144 k-points, further k-points of its own for the field's response): 1.7 min on 4 vCPUs (AMD EPYC 9R45).", "pydefect, finite-size charge corrections, 30 runs: 2 to 3 s each on 4 vCPUs, summing to 70 s.", "Its runs, timed or not, include those on the perfect crystal, and the semilocal search for the defect's structures."]}}